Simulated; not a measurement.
{"formula": "Cu4ZnGe", "space_group": "Cmcm", "property": "Bader charges", "method": {"name": "r²SCAN, with Bader's analysis of the density", "program": "our DFT code", "known_error": "In our tests on over 100 crystals, our DFT code's and VASP's mean charges of an element differed by 0.01 e in the median, and by about 0.3 e at most, in perchlorates, where our DFT code's match a calculation with all the electrons."}, "notes": ["Sites are numbered by element in the order of the structure's list, and are given only where an element's atoms differ by 0.05 e or more.", "A Bader charge is not an oxidation state: in a salt it's usually smaller, and in an alloy it also counts how the atoms share the space.", "Our own script averages the atoms' charges, and gives any maximum of the density on a bond between two like atoms of a non-metal or metalloid to those atoms.", "Electrons between the atoms, as in an electride, count as an atom's unless the density has a maximum there."], "values": {"mean_charges_e": {"Cu": -0.05, "Zn": 0.26, "Ge": -0.05}, "charges_of_unlike_sites_e": {"Cu1": 0.02, "Cu2": 0.0, "Cu3": -0.11}, "mean_basin_volumes_Å3": {"Cu": 12.3, "Zn": 15.0, "Ge": 15.4}}, "structure": {"cell": {"a": 3.697, "b": 17.212, "c": 4.993}, "sites": [["Cu", "4a", 0, 0, 0], ["Cu", "4c", 0, 0.4246, 0.25], ["Cu", "8f", 0, 0.1492, 0.5037], ["Zn", "4c", 0, 0.2733, 0.25], ["Ge", "4c", 0, 0.5818, 0.25]], "relaxed_in": "r²SCAN", "starting_structure": "a calculated one from the Alexandria database"}, "ground_state": {"method": "r²SCAN", "program": "our DFT code", "energy_above_hull_meV_per_atom": 102, "magnetic_order": "none"}, "run_times": {"this_property": ["Our DFT code, r²SCAN single point with Bader charges (12 atoms, 560 k-points): 34 s on 4 vCPUs (AMD EPYC)."]}}